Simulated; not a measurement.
{"formula": "CsNa2Cl3·2H2O", "space_group": "C2/c", "property": "Seebeck coefficient against doping and temperature", "of": {"carriers": "holes"}, "method": {"name": "Boltzmann equation at a constant relaxation time, on HSE06's bands with spin–orbit coupling, as our own script fitted them to its levels and r²SCAN's", "program": "The DFT code and BoltzTraP2 26.3.1", "known_error": "In our only tests with gaps over 1 eV in r²SCAN, on three oxides and TiCoSb, whose gaps reach 2.2 eV, it fell short of all 14 measured coefficients, typically by a third. Our checks add no k-points between the lines that a note describes, so a value can occasionally be off by several times what they show, above all where many bands cross near an edge, as in a supercell."}, "notes": ["Each mass is that of one parabolic band with as many holes and the same conductivity or Seebeck coefficient.", "While one sign of carrier conducts, the coefficient depends on how the relaxation time changes with energy, and not on its length. The second set of values has scattering in proportion to the density of states, which in doped crystals missed measurements by more, nearly always falling short, and sometimes had the wrong sign.", "The highest power factor is sought among the dopings of 10¹⁷ to 10²¹ per cm³ that give the coefficient the carriers' own sign, and leave the Fermi level within 0.5 eV of the gap.", "Doping only moves the Fermi level in the static crystal's bands, which is crude at 10²¹ per cm³. Phonon drag and polarons are left out, and whether the crystal can be so doped or so heated isn't calculated.", "The remaining notes are on the crystal's structure and ground state.", "The gap in r²SCAN is typically 20 to 30% too narrow, by our tests."], "caution": "Some of these results are doubtful; see the notes after them.", "structure": {"cell": {"a": 17.054, "b": 5.806, "c": 10.627, "beta": 127.33}, "sites": [["Cs", "4c", 0.25, 0.25, 0], ["Na", "4a", 0, 0, 0], ["Na", "4e", 0, 0.335, 0.25], ["O", "8f", 0.1071, 0.2962, 0.1811], ["H", "8f", 0.1133, 0.4348, 0.1353], ["H", "8f", 0.1755, 0.251, 0.261], ["Cl", "4e", 0, 0.8199, 0.25], ["Cl", "8f", 0.1584, 0.2677, 0.5736]], "relaxed_in": "r²SCAN", "starting_structure": "a measured one from the Crystallography Open Database"}, "values": {"net_doping_per_cm3": [1e+18, 1e+19, 1e+20, 1e+21], "seebeck_coefficient_microvolt_per_K": {"300 K": [741, 542, 343, 135], "600 K": [762, 564, 364, 157], "900 K": [782, 583, 384, 181]}, "seebeck_coefficient_with_scattering_by_density_of_states_microvolt_per_K": {"300 K": [760, 562, 363, 157], "600 K": [771, 572, 373, 163], "900 K": [782, 583, 384, 178]}, "seebeck_coefficient_by_axis_microvolt_per_K": {"best conducting": {"300 K": [741, 543, 344, 135], "600 K": [760, 562, 362, 154], "900 K": [776, 578, 379, 174]}, "second": {"300 K": [null, null, null, null], "600 K": [null, null, null, null], "900 K": [915, 717, 519, 324]}, "third": {"300 K": [null, null, null, null], "600 K": [null, null, null, null], "900 K": [null, null, null, null]}}, "conductivity_over_relaxation_time_1e18_per_ohm_m_s": {"300 K": [0.0096, 0.096, 0.95, 9.0], "600 K": [0.0074, 0.074, 0.73, 6.7], "900 K": [0.0052, 0.052, 0.51, 4.6]}, "conductivity_over_relaxation_time_by_axis_1e18_per_ohm_m_s": {"best conducting": {"300 K": [0.028, 0.28, 2.8, 27], "600 K": [0.022, 0.22, 2.2, 20], "900 K": [0.015, 0.15, 1.5, 13]}, "second": {"300 K": [null, null, null, null], "600 K": [null, null, null, null], "900 K": [0.0003, 0.003, 0.03, 0.32]}, "third": {"300 K": [null, null, null, null], "600 K": [null, null, null, null], "900 K": [null, null, null, null]}}, "fermi_level_below_the_valence_band_top_eV": {"300 K": [-0.17, -0.11, -0.05, 0.02], "600 K": [-0.38, -0.26, -0.14, -0.01], "900 K": [-0.61, -0.43, -0.25, -0.06]}, "conductivity_mass_in_electron_masses": {"300 K": [2.9, 2.9, 3.0, 3.1], "600 K": [3.8, 3.8, 3.9, 4.2], "900 K": [5.4, 5.4, 5.5, 6.1]}, "seebeck_mass_in_electron_masses": {"300 K": [6.8, 6.8, 6.7, 5.3], "600 K": [4.0, 4.0, 3.9, 3.3], "900 K": [3.1, 3.1, 3.1, 2.7]}, "highest_power_factor_over_relaxation_time_1e10_W_per_m_K2_s": {"300 K": 19, "600 K": 18, "900 K": 15}, "doping_at_that_power_factor_per_cm3": {"300 K": 6e+20, "600 K": 6e+20, "900 K": 8e+20}, "seebeck_coefficient_at_that_power_factor_microvolt_per_K": {"300 K": 190, "600 K": 200, "900 K": 202}, "gap_of_these_bands_eV": 6.29}, "ground_state": {"method": "r²SCAN", "program": "dft", "energy_above_hull_meV_per_atom": 0, "magnetic_order": "none"}, "notes_on_the_results": {"notes": ["The bands are r²SCAN's, corrected by a fit to HSE06's own levels at 36 k-points. Near the edges the fit misses a point that is left out of it by about 1 meV, on average.", "The bands have a gap of 6.29 eV, against a gap of 5.58 eV in r²SCAN with spin–orbit coupling.", "Within 0.3 eV of their top, the valence bands have maxima at Γ (one valley), at Γ (one valley, 0.18 eV lower), at a point near k = (0.31, 0, 0.13) (2 valleys, 0.22 eV lower), at a point near k = (0, 0.25, 0.5) (2 valleys, 0.26 eV lower) and further off at other points. Here k is in the reciprocal axes of the conventional cell. Valleys with a barrier of under 15 meV between them count as one. Where two bands cross, the interpolation can make the crossing look like a valley.", "The sums count the calculated bands' states within 1.2 eV of the band edges, with BoltzTraP2's limit on the Fermi function's argument (fd._FD_XMAX) set to 60. For the second set, our script finds the mean squared velocity at each energy in bins of 0.005 meV, on up to eight randomly shifted k-meshes.", "BoltzTraP2 interpolated the bands from 588 k-points that symmetry leaves distinct, and misses further points near the edges by about 1 meV. The crystal's lattice planes lie up to 8.5 Å apart, so each k-point near a band edge was put on a line of 16 across the zone, at right angles to those planes. As a check, the sums were repeated with lines of half as many, and with a Fourier series that is smoother from one line to the next, each time with other random shifts. That changes the given tables of Seebeck coefficients and conductivities by 4% or less, with a coefficient's size taken as at least 86 μV/K and at most 500. Any that it changes by over 5%, or doesn't give, is null, as is an axis's coefficient wherever its conductivity is. So is any mass or power factor that rests on one, or itself changes by over 10%, or whose best doping isn't settled. The values along an axis are null wherever it conducts under 2% as well as the best, since the fit's errors of a few meV can exceed the bands' own dispersion along it.", "The values without an axis are for grains of all orientations side by side. In so low a symmetry the axes are the conductivity's principal ones, which are found anew at each doping and temperature. It can conduct under 5% as well along the second and along the third as it does at best, so the coefficient there is of little use."]}, "run_times": {"this_property": ["r²SCAN+SOC single point with band energies, 5 runs (24 atoms, 24 k-points): from 11 s (bands at 6 k-points) to 60 s (bands at 106 k-points) on 16 vCPUs (AMD EPYC), summing to 3.1 min.", "Gaussian-process model of a hybrid's correction to the bands, 3 runs: 2 s each on 4 vCPUs (Intel Xeon), summing to 6 s.", "HSE06+SOC single point with band energies, 2 runs (24 atoms, 12 k-points, light settings): 92 s (bands at 12 k-points) and 98 s (bands at 18 k-points) on 32 vCPUs (AMD EPYC).", "r²SCAN+SOC single point with band energies, 3 runs (24 atoms, 24 k-points): from 2.1 min to 8.7 min (both of those: bands at 115 k-points) on 16 vCPUs (Intel Xeon), summing to 14 min.", "BoltzTraP2, band interpolation and Boltzmann transport, 3 runs (24 atoms, 20 bands): from 26 s (356 irreducible k-points) to 34 s (588 irreducible k-points) on 4 vCPUs (AMD EPYC), summing to 91 s.", "BoltzTraP2, band interpolation and search for valleys (24 atoms, 20 bands, 250 irreducible k-points): 4 s on 4 vCPUs (AMD EPYC).", "Together these used 6.4 vCPU-hours."]}}